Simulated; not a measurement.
{"material": "amorphous ScYO₃ on GaN", "family": "amorphous insulators on GaN and silicon carbide", "design": {"channel": "GaN", "host": "Y", "guest": "Sc", "share": 0.5, "nitrogen": 0}, "what": "one cell of amorphous ScYO₃", "formula": "Sc20Y20O60", "method": "Quenched from the melt with the learned potential PET-MAD, which also gave the vibrations, and relaxed with its cell in r²SCAN (our DFT code). The gap with vibrations is from one snapshot, so its difference from the gap at rest is noisy. A gap is at Γ. It passes over one filled level for every 20 anions, and up to as many empty ones that are spread over fewer than ten atoms. The optical permittivity is from r²SCAN in VASP.", "check_against_measurements": {"summary": "Barriers for holes were compared with 18 photoemission values from three groups, mostly of simple oxides on GaN. A change of insulator within one group's values was 0.63 eV off, against 1.03 eV for predicting no change, but among the metal oxides alone it was hardly better than predicting no change. Barriers for electrons failed the same check (1.6 eV off, no better than no change), and oxynitrides, the interface's own dipole and the other properties are unchecked.", "properties": {"barrier for holes": {"bar": "missed, with an error in a change of 0.63 eV, where 0.5 was allowed and predicting no change gives 1.03", "least_change_taken_as_resolved": "0.65 eV"}}, "failed": {"barrier for electrons": "an error in a change of 1.63 eV, against a bar of 0.50 and 1.60 for predicting no change"}}, "known_limit": "Against 12 measured cases on GaN and SiC, ten of this method's conduction edges were within about 0.8 eV, as often high as low. MgO's was about 3 eV too low, and that of an oxide of Al and Ti 1.5 eV too high. So a change in the barrier for electrons between insulators was no better than predicting none.", "caveats": ["By our own rule, a cell is partly crystallised if its cations' strongest Bragg peak is over half a perfect crystal's. Glassy ones have 0.15 to 0.4 of it, and some lie between.", "The hybrid's gaps of these glasses can miss those of real films by about 2 eV either way. Silica's is 9.9 eV against a measured 8.9 (Afanas'ev and Stesmans, 2000), and MgO's barriers on GaN are 2.3 eV for holes and 0.1 for electrons, against a measured 1.2 and 2.8 (Supardan and colleagues, 2019)."], "quench_ps": 13.8, "partly_crystallised": true, "density_g_cm3": 4.524, "optical_permittivity_zz": 4.069, "gap_ev": {"r2scan": 4.399, "hse06": 5.466, "dielectric_dependent_pbe0": 6.174, "dielectric_dependent_pbe0_with_vibrations": 5.952}, "cations": {"Sc": {"anions_around": 5.9, "median_bond_angstrom": 2.118}, "Y": {"anions_around": 6.45, "median_bond_angstrom": 2.302}}, "largest_force_left_ev_angstrom": 0.03, "structure_from_learned_potential": {"lattice_angstrom": [[11.024, 0.0, 0.0], [0.0, 11.024, 0.0], [0.0, 0.0, 11.024]], "sites_fractional": [["Y", 0.5254, 0.9994, 0.7531], ["Y", 0.4415, 0.4228, 0.7408], ["O", 0.0143, 0.2424, 0.0633], ["Sc", 0.1132, 0.1999, 0.2188], ["Sc", 0.3049, 0.4625, 0.1752], ["O", 0.6923, 0.884, 0.8095], ["Y", 0.7704, 0.8237, 0.999], ["Sc", 0.3122, 0.7803, 0.643], ["O", 0.58, 0.5803, 0.3646], ["O", 0.0876, 0.5986, 0.2505], ["Y", 0.4666, 0.7243, 0.2319], ["O", 0.8979, 0.1069, 0.5549], ["Y", 0.7643, 0.6641, 0.2689], ["Sc", 0.6652, 0.9543, 0.4234], ["O", 0.6398, 0.7693, 0.1471], ["O", 0.959, 0.3297, 0.2844], ["O", 0.9575, 0.528, 0.0071], ["Y", 0.8657, 0.3763, 0.1081], ["O", 0.9543, 0.8659, 0.9248], ["O", 0.2192, 0.5023, 0.0157], ["Sc", 0.5488, 0.2037, 0.5181], ["Sc", 0.4039, 0.2016, 0.2475], ["Y", 0.8508, 0.1981, 0.3798], ["O", 0.0577, 0.4066, 0.7904], ["O", 0.541, 0.0951, 0.3609], ["O", 0.4653, 0.3567, 0.162], ["O", 0.7823, 0.0217, 0.3048], ["O", 0.434, 0.5988, 0.0801], ["Sc", 0.3153, 0.6352, 0.9362], ["O", 0.5564, 0.3741, 0.9053], ["Y", 0.0536, 0.6742, 0.0803], ["O", 0.5212, 0.849, 0.3924], ["Sc", 0.7032, 0.2717, 0.8122], ["O", 0.9576, 0.8857, 0.6412], ["Sc", 0.8132, 0.9973, 0.6878], ["Sc", 0.1255, 0.5185, 0.6558], ["Y", 0.9872, 0.2433, 0.6836], ["Y", 0.4495, 0.2106, 0.9687], ["O", 0.0937, 0.6156, 0.5025], ["Sc", 0.6642, 0.0819, 0.1685], ["O", 0.4725, 0.5949, 0.8494], ["O", 0.8271, 0.3825, 0.6957], ["Y", 0.9589, 0.0708, 0.9643], ["Y", 0.156, 0.32, 0.9395], ["Sc", 0.2512, 0.0924, 0.749], ["Y", 0.2733, 0.9661, 0.07], ["O", 0.6568, 0.0369, 0.5892], ["O", 0.703, 0.497, 0.1606], ["O", 0.7435, 0.7895, 0.4305], ["O", 0.6018, 0.1336, 0.8701], ["O", 0.3661, 0.6913, 0.4932], ["O", 0.7255, 0.6252, 0.9164], ["O", 0.2004, 0.3571, 0.2987], ["O", 0.7171, 0.2494, 0.1969], ["O", 0.368, 0.0339, 0.8909], ["O", 0.4907, 0.8161, 0.6616], ["O", 0.8029, 0.3606, 0.9289], ["Y", 0.0732, 0.7978, 0.7916], ["Sc", 0.8914, 0.4999, 0.8387], ["O", 0.8973, 0.7736, 0.1599], ["O", 0.7947, 0.0118, 0.0659], ["Y", 0.6212, 0.6993, 0.7678], ["O", 0.3132, 0.8579, 0.2409], ["O", 0.1009, 0.1468, 0.8396], ["O", 0.5298, 0.5452, 0.5997], ["O", 0.5886, 0.3108, 0.6612], ["Y", 0.9107, 0.7123, 0.5364], ["Y", 0.2376, 0.2723, 0.4849], ["O", 0.2688, 0.1235, 0.3373], ["O", 0.084, 0.0036, 0.1216], ["O", 0.4051, 0.1035, 0.601], ["O", 0.6898, 0.3119, 0.4307], ["O", 0.8605, 0.5469, 0.4141], ["O", 0.1461, 0.1334, 0.5955], ["O", 0.2323, 0.6504, 0.7548], ["O", 0.3316, 0.5812, 0.3013], ["O", 0.0083, 0.8446, 0.3862], ["O", 0.2187, 0.8834, 0.5043], ["Sc", 0.0325, 0.4717, 0.3767], ["Sc", 0.573, 0.7105, 0.5053], ["O", 0.4812, 0.0821, 0.1268], ["O", 0.0619, 0.3696, 0.5334], ["O", 0.268, 0.2089, 0.0964], ["O", 0.8489, 0.1324, 0.7974], ["Sc", 0.5898, 0.524, 0.0012], ["O", 0.0197, 0.0893, 0.3413], ["Sc", 0.404, 0.5141, 0.4613], ["Sc", 0.0534, 0.992, 0.5065], ["Y", 0.1914, 0.7283, 0.3708], ["Sc", 0.9492, 0.9402, 0.2432], ["O", 0.9767, 0.6305, 0.723], ["O", 0.4415, 0.3238, 0.4097], ["O", 0.2132, 0.7777, 0.9914], ["O", 0.3195, 0.2797, 0.8251], ["Sc", 0.6109, 0.388, 0.2757], ["O", 0.7315, 0.6564, 0.6173], ["O", 0.2238, 0.9111, 0.7393], ["Y", 0.7163, 0.461, 0.5582], ["Y", 0.3683, 0.975, 0.4186], ["O", 0.2956, 0.4367, 0.5921]]}, "structure_after_r2scan": {"lattice_angstrom": [[11.054, 0.152, 0.139], [0.152, 10.814, 0.143], [0.139, 0.143, 11.175]], "sites_fractional": [["Y", 0.5242, 0.0018, 0.751], ["Y", 0.4393, 0.4252, 0.7434], ["O", 0.014, 0.2384, 0.0668], ["Sc", 0.113, 0.201, 0.222], ["Sc", 0.2956, 0.4728, 0.1804], ["O", 0.6925, 0.8841, 0.8065], ["Y", 0.7684, 0.8222, 0.9973], ["Sc", 0.3146, 0.777, 0.6436], ["O", 0.5828, 0.5785, 0.3683], ["O", 0.1052, 0.5971, 0.2428], ["Y", 0.4684, 0.7252, 0.233], ["O", 0.8969, 0.1138, 0.5537], ["Y", 0.7617, 0.6627, 0.2708], ["Sc", 0.6649, 0.9575, 0.4236], ["O", 0.6396, 0.772, 0.1446], ["O", 0.9621, 0.3333, 0.2814], ["O", 0.958, 0.5304, 0.0038], ["Y", 0.864, 0.3782, 0.1074], ["O", 0.9564, 0.8558, 0.9279], ["O", 0.2211, 0.4996, 0.0136], ["Sc", 0.5478, 0.2067, 0.5189], ["Sc", 0.4017, 0.2007, 0.247], ["Y", 0.8499, 0.2013, 0.3772], ["O", 0.056, 0.4031, 0.7889], ["O", 0.54, 0.0981, 0.3617], ["O", 0.4596, 0.3603, 0.1638], ["O", 0.7847, 0.0231, 0.3061], ["O", 0.429, 0.6074, 0.0799], ["Sc", 0.3146, 0.6366, 0.9364], ["O", 0.5565, 0.3739, 0.9064], ["Y", 0.0523, 0.6789, 0.0759], ["O", 0.5276, 0.8508, 0.3842], ["Sc", 0.7038, 0.2728, 0.815], ["O", 0.9562, 0.8864, 0.639], ["Sc", 0.8113, 0.0004, 0.6852], ["Sc", 0.1263, 0.5153, 0.6532], ["Y", 0.9874, 0.2419, 0.6846], ["Y", 0.448, 0.2069, 0.9686], ["O", 0.0956, 0.6128, 0.4981], ["Sc", 0.6668, 0.0834, 0.1723], ["O", 0.4736, 0.5988, 0.8498], ["O", 0.8246, 0.3855, 0.6994], ["Y", 0.9583, 0.0688, 0.9667], ["Y", 0.1529, 0.3203, 0.9405], ["Sc", 0.2506, 0.0903, 0.751], ["Y", 0.269, 0.9639, 0.0699], ["O", 0.6558, 0.0405, 0.586], ["O", 0.6966, 0.5007, 0.1594], ["O", 0.7451, 0.7891, 0.4287], ["O", 0.5999, 0.1318, 0.8644], ["O", 0.3712, 0.7018, 0.4877], ["O", 0.7241, 0.6225, 0.914], ["O", 0.2022, 0.3541, 0.2979], ["O", 0.7201, 0.2523, 0.2012], ["O", 0.3696, 0.0299, 0.8919], ["O", 0.4925, 0.8201, 0.6549], ["O", 0.8064, 0.3543, 0.9314], ["Y", 0.0702, 0.7961, 0.7852], ["Sc", 0.8901, 0.5003, 0.8385], ["O", 0.8946, 0.7709, 0.1637], ["O", 0.793, 0.0112, 0.0652], ["Y", 0.623, 0.7, 0.7655], ["O", 0.3144, 0.8616, 0.2436], ["O", 0.1009, 0.1442, 0.8429], ["O", 0.5276, 0.5491, 0.6024], ["O", 0.5887, 0.3107, 0.6618], ["Y", 0.9108, 0.7109, 0.5333], ["Y", 0.2424, 0.2691, 0.4883], ["O", 0.2689, 0.122, 0.344], ["O", 0.0785, 0.9912, 0.1214], ["O", 0.4007, 0.1098, 0.6015], ["O", 0.687, 0.3139, 0.4306], ["O", 0.865, 0.5463, 0.4123], ["O", 0.1445, 0.1297, 0.599], ["O", 0.2319, 0.6447, 0.7524], ["O", 0.3376, 0.5811, 0.3078], ["O", 0.0085, 0.842, 0.388], ["O", 0.2136, 0.8828, 0.5079], ["Sc", 0.0379, 0.4718, 0.3742], ["Sc", 0.5737, 0.7131, 0.5048], ["O", 0.4901, 0.0863, 0.1288], ["O", 0.0655, 0.3692, 0.5329], ["O", 0.266, 0.1948, 0.098], ["O", 0.8504, 0.1285, 0.7973], ["Sc", 0.5852, 0.5246, 0.0018], ["O", 0.0193, 0.0875, 0.3395], ["Sc", 0.4083, 0.5156, 0.4647], ["Sc", 0.0531, 0.9939, 0.5044], ["Y", 0.1927, 0.731, 0.3697], ["Sc", 0.9469, 0.9363, 0.2452], ["O", 0.9763, 0.6303, 0.7189], ["O", 0.4411, 0.3275, 0.4095], ["O", 0.2119, 0.7797, 0.9906], ["O", 0.3186, 0.281, 0.829], ["Sc", 0.6044, 0.3886, 0.2762], ["O", 0.7314, 0.6545, 0.6151], ["O", 0.2277, 0.9074, 0.7414], ["Y", 0.7152, 0.4589, 0.5586], ["Y", 0.3691, 0.9691, 0.4227], ["O", 0.2979, 0.4352, 0.5936]]}, "run_times": ["r²SCAN and HSE06 on the channel's crystal in our DFT code (4 atoms): 11 s on 16 vCPUs (Intel Xeon).", "melt, quench and vibrations of the glass with PET-MAD, 6 runs (100 atoms): 1,968 to 2,043 s each on 4 vCPUs (AMD EPYC).", "r²SCAN relaxation of the glass in our DFT code, 6 runs (100 atoms): 74 to 296 s each on 16 vCPUs (AMD EPYC).", "levels of the glass in our DFT code, once with HSE06 and twice with dielectric-dependent PBE0, 6 runs (100 atoms): 212 to 437 s each on 16 vCPUs (AMD EPYC, Intel Xeon).", "melt and quench of the insulator on the channel with PET-MAD, 10 runs (282 atoms): 798 to 1,576 s each on 16 vCPUs (AMD EPYC, Intel Xeon).", "r²SCAN relaxation of the stack in our DFT code, 10 runs (372 atoms): 363 to 992 s each on 16 vCPUs (AMD EPYC, Intel Xeon)."]}